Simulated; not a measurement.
{"formula": "Cu2Br13", "space_group": "P-1", "property": "electric field gradients and quadrupole couplings", "method": {"name": "r²SCAN+rVV10", "program": "dft", "known_error": "In our tests on 74 crystals, none a known magnet or with a U, 83 quadrupole couplings lay typically 10% from the measured ones, but small ones can be far off, and in four salts with nearly degenerate d orbitals Fe's Mössbauer splittings were mostly 1.6 to 3 times too large."}, "notes": ["The gradients are for atoms at rest. Vzz is the tensor's principal value of largest size. A coupling is the size of eQVzz/h, for the isotope's tabulated quadrupole moment Q (Stone, IAEA, INDC(NDS)-0833, 2021). A site's number counts its element's sites in the structure's order.", "The gradients are those of the magnetic state, whose order, uneven filling of the orbitals or slight distortion can give a site a gradient or an asymmetry that the structure's symmetry forbids. Where it makes a site's atoms differ, the largest is given. An NQR line leaves out the hyperfine field of that order, which would split it.", "The remaining notes are on the crystal's structure and ground state.", "r²SCAN+rVV10 can choose the wrong magnetic order, or give one to a crystal that really has none."], "caution": "Some of these results are doubtful; see the notes after them.", "values": {"sites": {"Cu": {"Vzz_1e21_V_per_m2": -5.76, "asymmetry": 0.04, "Vzz_axis": "at 70° to its shortest bond (to Br)", "isotope": "63Cu", "quadrupole_coupling_size_MHz": 30.6, "highest_NQR_line_MHz": 15.3}, "Br1": {"Vzz_1e21_V_per_m2": 113, "asymmetry": 0.06, "isotope": "79Br", "quadrupole_coupling_size_MHz": 844, "highest_NQR_line_MHz": 422}, "Br2": {"Vzz_1e21_V_per_m2": 39.4, "asymmetry": 0.91, "isotope": "79Br", "quadrupole_coupling_size_MHz": 294, "highest_NQR_line_MHz": 166}, "Br3": {"Vzz_1e21_V_per_m2": 112, "asymmetry": 0.04, "isotope": "79Br", "quadrupole_coupling_size_MHz": 837, "highest_NQR_line_MHz": 419}, "Br4": {"Vzz_1e21_V_per_m2": 61.8, "asymmetry": 0.53, "isotope": "79Br", "quadrupole_coupling_size_MHz": 461, "highest_NQR_line_MHz": 241}, "Br5": {"Vzz_1e21_V_per_m2": 58.2, "asymmetry": 0.92, "isotope": "79Br", "quadrupole_coupling_size_MHz": 434, "highest_NQR_line_MHz": 246}, "Br6": {"Vzz_1e21_V_per_m2": -29.2, "asymmetry": 0.89, "isotope": "79Br", "quadrupole_coupling_size_MHz": 218, "highest_NQR_line_MHz": 122}, "Br7": {"Vzz_1e21_V_per_m2": 111, "asymmetry": 0.04, "isotope": "79Br", "quadrupole_coupling_size_MHz": 830, "highest_NQR_line_MHz": 415}}}, "structure": {"cell": {"a": 8.097, "b": 7.576, "c": 7.872, "alpha": 100.2, "beta": 94.54, "gamma": 103.5}, "sites": [["Cu", "2i", 0.3237, 0.951, 0.3566], ["Br", "1a", 0, 0, 0], ["Br", "2i", 0.113, 0.113, 0.3229], ["Br", "2i", 0.1109, 0.4567, 0.7198], ["Br", "2i", 0.1933, 0.6256, 0.2483], ["Br", "2i", 0.4465, 0.5656, 0.6921], ["Br", "2i", 0.3877, 0.0375, 0.6853], ["Br", "2i", 0.5349, 0.7501, -0.0147]], "relaxed_in": "r²SCAN+rVV10", "starting_structure": "a calculated one from the Alexandria database"}, "ground_state": {"method": "r²SCAN+rVV10", "program": "dft", "energy_above_hull_meV_per_atom": 71, "magnetic_order": "antiferromagnetic", "kind_of_order_is_decided_in_this_method": false}, "notes_on_the_results": {"notes": ["By Löwdin's projections, Cu's d orbitals hold 9.64 electrons, and dxy + dx²−y² − (dxz + dyz)/2 − dz² is −0.22, with z along the axis of Vzz. These counts move charge from anions to cations, so they compare only between sites with like neighbours, and to about 0.03 electron. A positive imbalance makes Vzz more positive, but uneven p orbitals, which aren't counted, often outweigh it.", "Where the asymmetry is near 1, Vzz's sign and axis say little.", "The remaining notes are on the crystal's structure and ground state.", "The crystal's relaxation moved far from the starting structure.", "The magnetic order is undecided, since the lowest states are too close to rank with confidence.", "In r²SCAN+rVV10, a gap as narrow as this crystal's is often half the real one, or less."]}, "run_times": {"this_property": ["r²SCAN+rVV10 single point with electric field gradients (30 atoms, 120 k-points, spin-polarised): 4.9 min on 16 vCPUs (Intel Xeon).", "r²SCAN+rVV10 single point (30 atoms, 120 k-points, spin-polarised): 5.4 min on 16 vCPUs (Intel Xeon).", "Together these used 2.8 vCPU-hours."]}}